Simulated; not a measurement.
{"formula": "Na2Al2Si3O10·2H2O", "space_group": "Fdd2", "property": "dielectric response", "method": {"name": "r²SCAN perturbation theory, at 0 K", "program": "dft"}, "notes": ["Harmonic stretches of bonds to H lie several per cent above the real ones.", "Any group that turns in the real crystal, and would add to the static permittivity, is held here in one orientation.", "The indices and the reflectance, at normal incidence, hold well below the gap and above the vibrations, and the polarisability is by Clausius and Mossotti's relation. A single permittivity is a mean over directions, and the single index and the reflectance follow from the mean electronic permittivity. The principal indices are listed lowest first, and the birefringence is their spread.", "Tensors have x along a and y in the plane of a and b, and a Born tensor is that of the atom at its site's listed position, with a row for each direction of the field. An element's sites are numbered in the structure's order.", "The listed frequencies are harmonic, at Γ and transverse, with each degenerate set given once. Stability away from Γ wasn't calculated.", "The static permittivity is for a cell that keeps its shape, so it leaves out any part from a piezoelectric strain.", "The remaining notes are on the crystal's structure and ground state.", "The gap in r²SCAN is typically 20 to 30% too narrow, by our tests."], "caution": "The crystal's structure or ground state is in some doubt; see the notes after the results.", "values": {"static_permittivity": 4.74, "electronic_permittivity": 2.2, "ionic_permittivity": 2.54, "refractive_index": 1.48, "principal_refractive_indices": [1.479, 1.482, 1.491], "birefringence": 0.012, "reflectance_below_the_gap": 0.038, "electronic_polarisability_Å3_per_formula_unit": 19.1, "static_permittivity_tensor": [[4.3, 0, 0], [0, 4.58, 0], [0, 0, 5.34]], "electronic_permittivity_tensor": [[2.19, 0, 0], [0, 2.2, 0], [0, 0, 2.22]], "born_charges_e": [{"site": "Na", "mean": 1.07, "tensor": [[1.12, 0.11, 0.09], [0.12, 1.12, 0.05], [0.06, 0.03, 0.98]]}, {"site": "Al", "mean": 2.61, "tensor": [[2.48, -0.41, -0.1], [-0.15, 2.66, 0.02], [-0.05, 0.02, 2.68]]}, {"site": "H1", "mean": 0.56, "tensor": [[0.32, -0.26, -0.08], [-0.23, 0.76, 0.32], [-0.06, 0.3, 0.61]]}, {"site": "H2", "mean": 0.46, "tensor": [[0.51, -0.18, -0.15], [-0.18, 0.31, 0.04], [-0.16, 0.05, 0.57]]}, {"site": "Si1", "mean": 3.08, "tensor": [[2.87, -0.08, 0], [0.18, 2.89, 0], [0, 0, 3.48]]}, {"site": "Si2", "mean": 3.01, "tensor": [[3.06, 0.18, -0.08], [0.43, 2.87, 0.07], [-0.03, 0.03, 3.09]]}, {"site": "O1", "mean": -1.7, "tensor": [[-1.12, 0.38, -0.17], [0.29, -1.82, 0.3], [-0.19, 0.46, -2.14]]}, {"site": "O2", "mean": -1.63, "tensor": [[-1.9, 0.3, -0.47], [0.2, -1.53, 0.15], [-0.52, 0.2, -1.45]]}, {"site": "O3", "mean": -0.96, "tensor": [[-0.82, 0.22, 0.06], [0.2, -0.96, -0.13], [0.04, -0.12, -1.08]]}, {"site": "O4", "mean": -1.7, "tensor": [[-1.7, -0.31, 0.56], [-0.4, -1.08, 0.27], [0.65, 0.27, -2.32]]}, {"site": "O5", "mean": -1.64, "tensor": [[-1.97, 0.57, 0.09], [0.59, -1.75, -0.06], [0.07, -0.05, -1.19]]}, {"site": "O6", "mean": -1.63, "tensor": [[-1.41, -0.14, -0.08], [-0.24, -2.0, -0.54], [-0.14, -0.59, -1.49]]}], "infrared_active_frequencies_cm-1": [73, 90, 92, 106, 108, 111, 117, 122, 125, 136, 137, 138, 143, 150, 153, 167, 168, 175, 186, 186, 204, 209, 211, 216, 222, 225, 243, 246, 250, 251, 271, 271, 278, 282, 285, 292, 297, 307, 324, 332, 343, 357, 357, 360, 406, 408, 411, 417, 422, 438, 439, 442, 483, 524, 528, 532, 537, 564, 569, 579, 584, 602, 605, 628, 631, 668, 685, 703, 703, 719, 720, 722, 741, 748, 768, 780, 786, 968, 970, 975, 984, 993, 1001, 1008, 1018, 1018, 1043, 1064, 1071, 1089, 1096, 1118, 1618, 1622, 1623, 3460, 3460, 3467, 3696, 3696, 3697], "permittivity_that_each_adds": [0.03, 0.01, 0.02, 0.05, 0.02, 0.02, 0.0, 0.0, 0.01, 0.22, 0.02, 0.08, 0.05, 0.0, 0.0, 0.03, 0.0, 0.01, 0.03, 0.04, 0.02, 0.01, 0.05, 0.02, 0.03, 0.03, 0.02, 0.0, 0.01, 0.02, 0.0, 0.05, 0.02, 0.0, 0.04, 0.04, 0.01, 0.0, 0.09, 0.0, 0.07, 0.04, 0.12, 0.0, 0.0, 0.04, 0.21, 0.02, 0.03, 0.0, 0.02, 0.01, 0.07, 0.04, 0.01, 0.03, 0.03, 0.0, 0.06, 0.07, 0.02, 0.0, 0.04, 0.03, 0.02, 0.01, 0.02, 0.01, 0.0, 0.0, 0.0, 0.01, 0.0, 0.0, 0.0, 0.0, 0.0, 0.05, 0.04, 0.1, 0.08, 0.0, 0.03, 0.01, 0.0, 0.0, 0.02, 0.03, 0.02, 0.01, 0.02, 0.0, 0.0, 0.0, 0.0, 0.01, 0.0, 0.0, 0.0, 0.0, 0.0], "other_optical_frequencies_cm-1": [54, 100, 102, 132, 141, 180, 194, 210, 219, 245, 282, 305, 318, 337, 376, 401, 408, 491, 522, 532, 571, 593, 648, 700, 765, 774, 975, 1007, 1039, 1082, 1097, 1628, 3477, 3705], "highest_polar_longitudinal_frequency_cm-1": 3703}, "measured": ["Measured: refractive index 1.49 (natrolite, at 589 nm).", "Measured: refractive index 1.48 (natrolite, at 589 nm, single value).", "Measured: refractive index 1.49 (natrolite, at 589 nm, single value).", "Measured: size of the birefringence 0.013 (natrolite, at 589 nm).", "Measured: size of the birefringence 0.012 (natrolite, at 589 nm, approximate).", "Measured: static permittivity 5.5 (natrolite)."], "structure": {"cell": {"a": 18.266, "b": 18.591, "c": 6.585}, "sites": [["Na", "16b", 0.0297, 0.2193, 0], ["Al", "16b", 0.0366, 0.4054, 0.2523], ["H", "16b", 0.051, 0.3562, 0.8309], ["H", "16b", 0.1026, 0.3118, 0.6875], ["Si", "8a", 0, 0, 0.3672], ["Si", "16b", 0.0975, 0.0382, 0.9944], ["O", "16b", 0.0225, 0.4308, 0.0002], ["O", "16b", 0.0449, 0.0978, 0.8914], ["O", "16b", 0.0559, 0.3108, 0.7567], ["O", "16b", 0.0702, 0.0226, 0.2277], ["O", "16b", 0.0687, 0.3167, 0.2577], ["O", "16b", 0.0984, 0.4641, 0.3672]], "relaxed_in": "r²SCAN", "starting_structure": "a measured one from the Crystallography Open Database"}, "ground_state": {"method": "r²SCAN", "program": "dft", "energy_above_hull_meV_per_atom": 0, "magnetic_order": "none"}, "notes_on_the_results": {"notes": ["Of the 2.54 that the ions add to the mean permittivity, 0.22 comes from the vibration at 136 cm⁻¹ (kinetic energy 79% O and 14% H) and 0.21 from that at 411 cm⁻¹ (75% O and 20% Si). The polar vibrations' mean frequency, weighted by what each adds and taken over inverse squares, is 249 cm⁻¹. That leaves out those under 108 cm⁻¹, which together add only 0.10.", "The lowest optical vibration's kinetic energy is 90% O, and the highest one's 94% H.", "The remaining notes are on the crystal's structure and ground state.", "Learned potentials relaxed some other structures of this formula and put them higher, and DFT didn't calculate them, so one may still be lower."], "on_the_method": {"known_error": "In our tests against measurements, in r²SCAN, electronic permittivities of main-group and closed-shell compounds were typically 4% too high (65 crystals), and static ones under 20 were 4% off (85, mostly measured at room temperature), but no tested crystal was molecular or hydrogen-bonded."}}, "run_times": {"this_property": ["r²SCAN DFPT Γ-point phonons, permittivity and Born charges with their ground state (46 atoms, 24 k-points, further k-points of its own for the field's response): 98 s on 16 vCPUs (AMD EPYC)."]}}